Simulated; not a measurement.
{"formula": "CsPrS2", "space_group": "R-3m", "property": "refractive index and optical absorption", "method": {"name": "r²SCAN+rVV10 by independent particles, moved to HSE06's gap, without excitons, local fields, phonons or spin–orbit coupling", "program": "our DFT code"}, "notes": ["The 4f electrons of Pr are held in the core, so every transition from or to them is missing, and the real crystal can absorb light below these onsets.", "The onsets share the error of HSE06's gap. In our tests on six semiconductors with 4f electrons in the core, HSE06's gap was narrower than the measured one, mostly an edge of absorption, by 0.35 eV on average and by up to 0.6.", "Coordinates of k are in the reciprocal axes of the conventional cell.", "The remaining notes are on the crystal's structure and ground state.", "Pr is calculated as trivalent, with its 4f electrons held in the core, so their moment and levels are left out. Its PAW file is pslibrary's, regenerated with an added f projector that was set by agreement with VASP.", "The gap in r²SCAN+rVV10 is usually too narrow, but the 4f levels that are left out, above all Pr's and Tb's, can really lie inside a wide gap, and make the real one narrower still."], "values": {"refractive_index_at_long_wavelengths": 2.17, "electronic_permittivity": 4.72, "refractive_index_at_589_nm": 2.28, "refractive_index_at_589_nm_by_polarisation": {"across c": 2.31, "along c": 2.22}, "birefringence_at_long_wavelengths": 0.078, "birefringence_at_589_nm": 0.1, "abbe_number": 14, "onset_of_direct_absorption_at_1_per_μm_eV": 3.4, "onset_above_band_gap_eV": 0.39, "onset_of_direct_absorption_at_10_per_μm_eV": 3.56, "direct_absorption_at_589_nm_per_μm": 0, "efficiency_of_an_ideal_solar_cell_0.5_μm_thick_by_direct_absorption_percent": 1.5}, "structure": {"cell": {"a": 4.242, "c": 24.194}, "sites": [["Cs", "3a", 0, 0, 0], ["Pr", "3b", 0, 0, 0.5], ["S", "6c", 0, 0, 0.23]], "relaxed_in": "r²SCAN+rVV10", "starting_structure": "a calculated one from the Materials Project"}, "ground_state": {"method": "r²SCAN+rVV10", "program": "our DFT code", "energy_above_hull_meV_per_atom": 0, "magnetic_order_without_4f_moments": "none"}, "notes_on_the_results": {"notes": ["Every transition is moved up by 0.64 eV, which makes the least direct gap 3.39 eV, as in HSE06. The band gap in HSE06 is 3.01 eV, and without phonons nothing is absorbed between the two.", "The transition across r²SCAN+rVV10's least direct gap, at the zone-boundary point k = (0, 0.5, 1), is allowed: its Kane energy 2|p|²/m is 1.09 eV, as a mean over polarisations (0.51 across c and 2.2 along c). Another strong transition lies only 0.03 eV higher, and isn't counted.", "The polarisations' onsets lie close together: their spread, from where one reaches 1 per μm to where all do, is 0.02 eV.", "Up to 10 eV, the mean ε₂, smoothed, has peaks of 5.1 at 4.4 eV and 9.1 at 7.5 eV.", "Sunlight (AM1.5G) offers 1.8 mA/cm² above the band gap of 3.01 eV, of which a film 500 nm thick on a mirror, with no reflection at its front, absorbs 0.6 by direct transitions. With only the radiative loss of a perfect absorber with that gap, a film's efficiency would be 1.5%. With so indirect a gap a real film also absorbs with a phonon's help, as silicon does, and could be far more efficient."], "on_the_method": {"known_error": "We have no test with 4f electrons held in the core, and in our tests on 54 other crystals with direct gaps over 1.2 eV, it missed the refractive index measured below the gap by 3% on average."}}, "run_times": {"this_property": ["Our DFT code, HSE06 single point with band energies (4 atoms, 81 k-points, bands at 2 k-points): 24 s on 16 vCPUs (AMD EPYC).", "Our DFT code, r²SCAN+rVV10 single point with independent-particle optics, 2 runs (4 atoms, 196 k-points): 11 s (1 k-point for the optics, 15 empty bands) and 55 s (28 empty bands) on 4 vCPUs (AMD EPYC).", "Together these used 11 vCPU-minutes."]}}